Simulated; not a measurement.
{"formula": "C14H13AgClN5O4", "space_group": "P2_1/m", "property": "effective masses", "method": {"name": "r²SCAN+rVV10 without spin–orbit coupling or phonons, as the bare bands' conductivity masses, averaged over each edge's carriers at 300 K", "program": "The DFT code and BoltzTraP2 26.3.1", "known_error": "We have no test on bands as narrow as its holes', whose masses depend strongly on the functional, and whose real carriers often hop as small polarons, while in our tests the electrons' masses of 12 semiconductors were 8% off HSE06's."}, "notes": ["A carrier's mass is the harmonic mean over directions.", "The distance to the next band is the least at one k-point, among the states within 0.1 eV of the edge.", "Values are capped at 50 mₑ. A heavier mass is only rough, and the interpolation's noise can make it far too light.", "Coordinates of k are in the reciprocal axes of the conventional cell.", "The remaining notes are on the crystal's structure and ground state.", "r²SCAN+rVV10 puts Cu's and Ag's filled d levels too high, so such a compound's gap is typically 0.6 to 1.1 eV too narrow, and can close."], "structure": {"cell": {"a": 6.054, "b": 15.457, "c": 8.422, "beta": 98.04}, "sites": [["Ag", "2a", 0, 0, 0], ["C", "2e", 0.1281, 0.25, 0.4596], ["C", "2e", 0.8871, 0.25, 0.4407], ["C", "4f", 0.1735, 0.545, 0.3867], ["C", "4f", 0.3579, 0.09, 0.8417], ["C", "4f", 0.364, 0.5301, 0.3031], ["C", "4f", 0.3664, 0.558, 0.8033], ["C", "4f", 0.4532, 0.0517, 0.28], ["C", "4f", 0.4636, 0.6019, 0.2418], ["O", "2e", 0.6951, 0.25, 0.0111], ["O", "2e", 0.968, 0.25, 0.8347], ["O", "4f", 0.0343, 0.1735, 0.0811], ["N", "2e", 0.6946, 0.25, 0.4288], ["N", "4f", 0.0888, 0.0152, 0.4643], ["N", "4f", 0.2739, 0.0114, 0.8647], ["H", "2e", 0.1841, 0.25, 0.342], ["H", "4f", 0.1056, 0.6105, 0.3825], ["H", "4f", 0.192, 0.1921, 0.5249], ["H", "4f", 0.2801, 0.1441, 0.8936], ["H", "4f", 0.2933, 0.6202, 0.8236], ["H", "4f", 0.3826, 0.1095, 0.3247], ["H", "4f", 0.3992, 0.6663, 0.257], ["Cl", "2e", 0.9315, 0.25, 1.0016]], "relaxed_in": "r²SCAN+rVV10", "starting_structure": "a measured one from the Crystallography Open Database"}, "values": {"electron_mass_mₑ": 1.8, "electron_masses_by_direction_mₑ": {"at 13° from [10−1]": 0.7, "at 5° from [101]": 5.2, "along b": "over 50"}, "electron_density_of_states_mass_mₑ": 4.6, "effective_density_of_conduction_states_at_300_K_per_cm3": 2.5e+20, "conduction_bottom_at": "zone-boundary point k = (0.5, 0, 0)", "distance_to_the_next_conduction_band_eV": 0.0, "hole_mass_mₑ": 3.1, "hole_masses_by_direction_mₑ": {"along b": 1.1, "at 7° from [101]": 28, "at 12° from [10−1]": "over 50"}, "hole_density_of_states_mass_mₑ": 7.2, "effective_density_of_valence_states_at_300_K_per_cm3": 4.8e+20, "valence_top_at": "zone-boundary point k = (0, 0, 0.5)", "distance_to_the_next_valence_band_eV": 0.06}, "ground_state": {"method": "r²SCAN+rVV10", "program": "dft", "energy_above_hull_meV_per_atom": 510, "magnetic_order": "none"}, "notes_on_the_results": {"notes": ["Electrons, whose edge lies at the zone-boundary point k = (0.5, 0, 0): 0.70 mₑ at 13° from [10−1], 5.21 at 5° from [101] and 90 along b, with a harmonic mean of 1.85. Their density-of-states mass, with all bands and valleys, is 4.64 mₑ. At the edge's own wavevector, the next band lies 0.01 eV higher. Among the states within 0.1 eV of the edge, that vertical distance falls to zero.", "Holes, whose edge lies at the zone-boundary point k = (0, 0, 0.5): 1.10 mₑ along b, 28.0 at 7° from [101] and 110 at 12° from [10−1], with a harmonic mean of 3.14. Their density-of-states mass, with all bands and valleys, is 7.20 mₑ. At the edge's own wavevector, the next band lies 0.26 eV lower. Among the states within 0.1 eV of the edge, that vertical distance falls to about 0.06 eV.", "The remaining notes are on the crystal's structure and ground state.", "Its volume ends 5% smaller than in the measured structure from which it began. The calculation leaves out thermal and zero-point expansion."]}, "run_times": {"this_property": ["r²SCAN+rVV10 single point with band energies, 7 runs (76 atoms, 12 k-points): from 9 s (bands at 1 k-point) to 2.4 min (bands at 320 k-points) on 16 vCPUs (AMD EPYC), summing to 7.3 min.", "BoltzTraP2, band interpolation and Boltzmann transport (76 atoms, 4 bands, 709 irreducible k-points): 13 s on 4 vCPUs (Intel Xeon).", "Together these used 2.0 vCPU-hours."]}}